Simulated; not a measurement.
{"formula": "TiS3", "space_group": "P2_1/m", "property": "the optical frequencies, with the atoms that move in each", "method": {"name": "lattice dynamics at Γ, starting from the crystal as relaxed in optB86b-vdW", "program": "VASP 6.6.1", "run_in": "optB86b-vdW", "as_run": ["VASP calculated the vibrations at Γ from displacements in optB86b-vdW, for the relaxed crystal."], "in_general": "The harmonic frequencies at the zone centre of the primitive cell are calculated in the ground state's own method and magnetic order, for a metal or an insulator. They leave out the longitudinal shift, anharmonicity and the rest of the zone, so they can't show that a crystal is stable. Against 15 or more crystals' measurements, r²SCAN's and HSE06's highest frequency was typically 2 or 3% off, more if soft. Our DFT code gives the force constants, or VASP the forces on displaced atoms, from which our own scripts take them. The scripts impose the crystal's symmetry and the acoustic sum rule, and find the modes."}, "notes": ["VASP calculated the vibrations at Γ from displacements in optB86b-vdW, for the relaxed crystal."], "values": {"lowest_optical_vibration_at_Γ_in_cm⁻¹": 82, "highest_vibration_at_Γ_without_the_longitudinal_shift_in_cm⁻¹": 533}, "structure": {"cell": {"a": 4.972, "b": 3.392, "c": 8.793, "beta": 97.22}, "sites": [["Ti", "2e", 0.2162, 0.25, 0.3467], ["S", "2e", 0.0313, 0.25, 0.8228], ["S", "2e", 0.6184, 0.25, 0.827], ["S", "2e", 0.7382, 0.25, 0.449]], "relaxed_in": "optB86b-vdW", "starting_structure": "a measured one from the Crystallography Open Database"}, "notes_on_the_results": {"notes": ["Optical vibrations at Γ in cm⁻¹, each with the element that has the largest share of its kinetic energy: 82 (93% S), 85 (100% S), 93 (100% S), 96 (92% S), 117 (70% S), 128 (62% S), 174 (71% S), 199 (95% S), 209 (100% S), 211 (100% S), 266 (65% Ti), 266 (67% Ti), 287 (93% S), 290 (85% S), 296 (78% S), 307 (53% S), 331 (59% Ti), 361 (54% S), 391 (51% S), 529 (97% S), 533 (96% S). In a polar crystal these are the transverse frequencies.", "Each element's frequency in cm⁻¹, if one of its atoms moved in every primitive cell, all in step, with the other atoms held, as a root mean square over sites and directions: Ti 263 and S 264. That leaves out the forces between an atom and its own copies, the nearest 3.4 Å away, so an atom that moved alone could be far faster. The root mean square of all the frequencies at Γ, with the three acoustic ones as zero, is 264 cm⁻¹."]}, "run_times": {"this_calculation": ["VASP, optB86b-vdW forces in one displaced cell for Γ phonons, 16 runs (8 atoms, 288 k-points): 2.3 to 5.0 min each on 16 vCPUs, summing to 52 min."]}}